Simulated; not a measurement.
{"formula": "Zr2IrSi2", "space_group": "Immm", "property": "Bader charges", "method": {"name": "r²SCAN, with Bader's analysis of the density", "program": "our DFT code", "known_error": "In our tests on over 100 crystals, our DFT code's and VASP's mean charges of an element differed by 0.01 e in the median, and by about 0.3 e at most, in perchlorates, where our DFT code's match a calculation with all the electrons."}, "notes": ["A Bader charge is not an oxidation state: in a salt it's usually smaller, and in an alloy it also counts how the atoms share the space.", "Our own script averages the atoms' charges, and gives any maximum of the density on a bond between two like atoms of a non-metal or metalloid to those atoms.", "Electrons between the atoms, as in an electride, count as an atom's unless the density has a maximum there.", "The values leave out spin–orbit coupling."], "values": {"mean_charges_e": {"Zr": 1.52, "Ir": -2.19, "Si": -0.43}, "mean_basin_volumes_Å3": {"Zr": 14.3, "Ir": 23.8, "Si": 15.6}}, "structure": {"cell": {"a": 3.79, "b": 5.313, "c": 8.302}, "sites": [["Zr", "4i", 0, 0, 0.2932], ["Ir", "2b", 0, 0.5, 0.5], ["Si", "4g", 0, 0.2742, 0]], "relaxed_in": "r²SCAN", "starting_structure": "a calculated one from the Alexandria database"}, "ground_state": {"method": "r²SCAN", "program": "our DFT code", "energy_above_hull_meV_per_atom": 34, "magnetic_order": "none"}, "notes_on_the_results": {"notes": ["The remaining notes are on the crystal's structure and ground state.", "Another structure of this formula, one from Alexandria in space group P4/mbm, lies 21 meV per atom below the crystal."]}, "run_times": {"this_property": ["Our DFT code, r²SCAN single point with Bader charges (5 atoms, 1,080 k-points): 21 s on 4 vCPUs (Intel Xeon)."]}}